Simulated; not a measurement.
{"formula": "SrMgCu4", "space_group": "F-43m", "property": "plasma frequency and Fermi velocity", "method": {"name": "r²SCAN", "program": "The DFT code and BoltzTraP2 26.3.1", "known_error": "In our tests on 28 metals, its plasma frequencies missed the measured ones by 13% in the median and were mostly too high, most of all in the magnets Fe and FeSn, at 1.7 and 2.6 times the measured."}, "notes": ["BoltzTraP2 interpolated the bands from 1140 irreducible k-points. The sums over the Fermi surface are at 300 K, without spin–orbit coupling. The plasma frequency is Drude's, unscreened. All electrons are taken to have one mean free path λ, which isn't calculated. Correlations that make electrons heavier are left out."], "values": {"plasma_frequency_eV": 4.53, "rms_fermi_velocity_1e5_m_per_s": 4.25, "resistivity_times_mean_free_path_1e-16_ohm_m2": 11.7}, "structure": {"cell": {"a": 7.349}, "sites": [["Sr", "4a", 0, 0, 0], ["Mg", "4c", 0.25, 0.25, 0.25], ["Cu", "16e", 0.6228, 0.6228, 0.6228]], "relaxed_in": "r²SCAN", "starting_structure": "a calculated one from the Alexandria database"}, "ground_state": {"method": "r²SCAN", "program": "dft", "energy_above_hull_meV_per_atom": 89, "magnetic_order": "none"}, "notes_on_the_results": {"notes": ["On their own k-mesh, these sums have 0.72 states per eV and atom at the Fermi level."]}, "run_times": {"this_property": ["r²SCAN single point with band energies, 7 runs (6 atoms, 432 k-points): from 14 s (bands at 35 k-points) to 43 s (bands at 320 k-points) on 4 vCPUs (Intel Xeon), summing to 3.8 min.", "r²SCAN single point with band energies, 2 runs (6 atoms, 432 k-points): 19 s (bands at 1,140 k-points) and 24 s (bands at 455 k-points) on 16 vCPUs (Intel Xeon).", "BoltzTraP2, band interpolation and Boltzmann transport, 5 runs (6 atoms): from 10 s (4 bands, 35 irreducible k-points) to 22 s (4 bands, 1,140 irreducible k-points) on 4 vCPUs (AMD EPYC), summing to 70 s.", "Together these used 31 vCPU-minutes."]}}